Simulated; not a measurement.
{"formula": "BP", "space_group": "F-43m", "property": "a dopant's or impurity's charge states, levels and formation energy", "of": {"defect": "V on B's site"}, "series": ["Guests on B's site in BP (F-43m)", "V on B's site in different crystals"], "results": {"r²SCAN": {"method": {"name": "r²SCAN supercell at one k-point, searched from several starting structures in PBEsol, with more supplied afterwards, corrected for its size, and set against HSE06's band edges, with the energies of the states that are stable or nearly so from a larger supercell of 128 atoms at four k-points", "program": "VASP 6.6.1 for the supercells and the alignment of the band edges, and our DFT code for the host's permittivities, gap in HSE06 and competing phases, with our own scripts for the search, the relaxations and the size correction", "known_error": "As it's run here, against 45 measured levels of 3d metals on a site (19 in Si or Ge), this method was 0.21 eV off on average, or 17% of the gap (101% at worst), and mostly too high, where guessing mid-gap is 24% off. Any that it didn't find in the gap (8) count as at its edge. That missed our pass mark, since it often mistook the change from one guest to another. As it's run here, 30 levels of 3d metals were 0.19 eV from measured ones on average, or 22% of their mean depth, and mostly too high. Any that it didn't find in the gap (1) count as at its edge. The tests of the method as it's run here weren't blind: the calculation, and our rules for which values count, were refined after results on those cases had been seen, though nothing was fitted to them. With earlier builds and no larger supercell, a blind test passed our mark on 28 levels of Ti to Cu, nearly all in tetrahedral semiconductors, whose depths were 0.18 eV from measured ones on average (21% of the mean depth), though both in gaps of over 3.5 eV were 0.8 eV too high. Formation energies were checked only for 8 interstitial 3d metals in Si, and were 0.43 eV (16%) from measured ones on average, and mostly too low.", "formation_energies": "They are VASP's, all lowered by 0.07 eV, which is our DFT code's difference from it on single points at a charge of 0, each with its own elements. That is because VASP's PAW files here are lighter."}, "values": {"host_band_gap_in_HSE06_eV": 1.96, "stable_charges": [1, 0], "transition_levels": [{"charges": "+1/0", "above_valence_band_eV": 0.09, "below_conduction_band_eV": 1.88}], "formation_energy_with_fermi_level_at_valence_band_top_eV": {"+2": 4.42, "+1": 4.15, "0": 4.23, "-1": 6.4, "-2": 9.09}, "formation_energy_with_fermi_level_in_mid_gap_eV": 4.23, "growth_for_these_energies": {"favours_the_defect": "most", "chemical_potentials_from_elements_at_0_K_eV": {"V": -1.72, "B": -0.84}, "in_equilibrium_with": ["solid VP from the Materials Project"]}, "unpaired_electrons": {"+1": 1, "0": 2}}, "bader_charges": {"method": "Bader's partition of r²SCAN's density in our DFT code, on VASP's structures and spins, in units of e. They are usually much smaller than formal charges.", "by_the_cell's_charge": {"+1": {"guest": 1.19, "atom_that_it_replaces": 0.67, "nearest_neighbours": [{"element": "P", "count": 4, "mean_charge": -0.85, "in_the_perfect_crystal": -0.67}]}, "0": {"guest": 1.12, "atom_that_it_replaces": 0.67, "nearest_neighbours": [{"element": "P", "count": 4, "mean_charge": -0.85, "in_the_perfect_crystal": -0.67}]}}}, "second_code": {"method": "Our DFT code repeated the stable states in r²SCAN as single points on VASP's structures and spins, with its own PAW files and its own energies of the elements. It then searched each for a lower electronic state, with the spin free and the atoms held. The structures, the band edges, any change in a larger supercell and any hydrogen-like estimate are taken from the first calculation, so those aren't checked.", "levels_above_valence_band": {"(+1/0)": {"VASP_eV": 0.09, "dft_eV": 0.07, "difference_as_percent_of_the_gap": -0.6}}, "formation_energy_from_the_elements_in_mid_gap": {"VASP_eV": 3.43, "dft_eV": 3.35, "difference_as_percent": -2.2}, "search_by_charge": {"+1": "It found no state more than 0.05 eV lower.", "0": "It found no state more than 0.05 eV lower."}}}, "HSE06": {"method": {"name": "HSE06 supercell at one k-point, with the atoms relaxed from where r²SCAN left them after a search in PBEsol, and from the structures that were supplied afterwards, and corrected for its size, with r²SCAN's changes of energy in a larger supercell of 128 atoms at four k-points", "program": "Our DFT code, after the semilocal runs in VASP 6.6.1, with our own scripts for the search, the relaxations and the size correction", "known_error": "As it's run here, against 45 measured levels of 3d metals on a site (19 in Si or Ge), this method was 0.18 eV off on average, or 16% of the gap (101% at worst), where guessing mid-gap is 24% off. Any that it didn't find in the gap (7) count as at its edge. That missed our pass mark, since it often mistook the change from one guest to another. As it's run here, 30 levels of 3d metals were 0.18 eV from measured ones on average, or 21% of their mean depth. Any that it didn't find in the gap (5) count as at its edge. The tests of the method as it's run here weren't blind: the calculation, and our rules for which values count, were refined after results on those cases had been seen, though nothing was fitted to them."}, "values": {"host_band_gap_eV": 1.96, "stable_charges": [0], "transition_levels": []}}, "DD-RSH-CAM": {"method": {"name": "DD-RSH-CAM supercell at one k-point, with the atoms relaxed from where r²SCAN left them after a search in PBEsol, and from the structures that were supplied afterwards, and corrected for its size, with r²SCAN's changes of energy in a larger supercell of 128 atoms at four k-points", "program": "Our DFT code, after the semilocal runs in VASP 6.6.1, with our own scripts for the search, the relaxations and the size correction", "known_error": "As it's run here, against 42 measured levels of 3d metals on a site (19 in Si or Ge), this method was 0.23 eV off on average, or 19% of the gap (89% at worst), where guessing mid-gap is 24% off. Any that it didn't find in the gap (7) count as at its edge. That missed our pass mark, since it often mistook the change from one guest to another. It gave no value for 3 more. As it's run here, 27 levels of 3d metals were 0.44 eV from measured ones on average, or 51% of their mean depth. We count that as a miss. Any that it didn't find in the gap (7) count as at its edge. It gave no value for 3 more, which may be the harder ones. The tests of the method as it's run here weren't blind: the calculation, and our rules for which values count, were refined after results on those cases had been seen, though nothing was fitted to them."}, "values": {"host_band_gap_eV": 1.95, "stable_charges": [0], "transition_levels": []}}}, "agreement": "The functionals r²SCAN, HSE06 and DD-RSH-CAM disagree on whether this defect can turn positive (a donor level): in r²SCAN it is stable at a charge of +1 and 0; in HSE06 and DD-RSH-CAM at 0. A level counts here however deep it is, and needn't dope the crystal. No level has a value in two of them. These results aren't independent: they share the structures that were supplied, the hybrids otherwise start from r²SCAN's structures and spins, or from each other's, and try no other charge, and r²SCAN takes HSE06's band edges.", "formation_energy_from_the_elements_in_mid_gap": {"about": "The guest comes from its element at 0 K, and any atom that it replaces returns to its own, so no compound limits their chemical potentials. The Fermi level is in the middle of HSE06's gap, and each method has its own lowest charge there. The elements have r²SCAN's structures and magnetic orders in each method, but for weak moments and moves worth under 0.05 eV, and any change that r²SCAN found in a larger supercell is added in each. Unless it's noted otherwise, the r²SCAN and rev-vdW-DF2 values are VASP's, shifted by our DFT code's difference from it on single points in r²SCAN. The HSE06 value comes from the same code and supercells as its levels, with no dispersion forces. The rev-vdW-DF2 value comes from single points in VASP on r²SCAN's structures and spins, at each charge within 0.5 eV of the lowest in r²SCAN. HSE06's and rev-vdW-DF2's formation energies haven't been checked against measurements. HSE06's value rests on elemental V, and a hybrid is poorly suited to a metal with partly filled d bands.", "r²SCAN": {"program": "VASP, shifted towards our DFT code", "charge": 0, "energy_eV": 3.35}, "HSE06": {"program": "our DFT code", "charge": 0, "energy_eV": 2.91, "by_charge_with_fermi_level_at_valence_band_top_eV": {"0": 2.91}}, "rev-vdW-DF2": {"program": "VASP, shifted towards our DFT code", "charge": 0, "energy_eV": 3.72}, "agreement": {"on_the_sign": "they agree", "spread_eV": 0.81, "spread_as_percent_of_the_mean_size": 24}}, "explaining_quantities": {"about": "These are for the first supercell, and the charges that came out stable, except those whose energy is only an estimate. Each functional relaxes from the last one's structure, and stops once it's predicted to gain under 8 meV more (16 in r²SCAN, after its first step), so distances may be a few hundredths of an Å off its own minimum, or still the last one's. One k-point can split bonds that should be equal, by as much as 6% for a soft centre in a narrow gap, and so a splitting of that size doesn't show a real distortion. A guest's move off its site may be false too. Orbitals are Kohn–Sham ones at the supercell's one k-point, which misses the band edges, and count from that functional's own valence-band top with no correction for the cell's charge, so they aren't transition levels. The nearest atoms needn't all be bonded.", "host_band_edges_on_r²SCAN's_structure_with_the_mean_potentials_aligned": {"r²SCAN": {"valence_band_top_eV": 0.0, "conduction_band_bottom_eV": 1.44}, "HSE06": {"valence_band_top_eV": -0.38, "conduction_band_bottom_eV": 1.58}}, "host_static_permittivity_in_r²SCAN_principal_values": [8.8, 8.8, 8.8], "r²SCAN": {"moments_and_shares": "within VASP's atomic spheres", "nearest_atoms_of_the_replaced_atom_Å": {"P": [1.96, 1.96, 1.97, 1.97]}, "by_charge": {"+1": {"nearest_atoms_Å": {"P": [2.17, 2.18, 2.19, 2.38]}, "guest_off_its_site_Å": 0.45, "largest_move_of_a_host_atom_Å": 0.35, "the_cell's_moment_μB": 1, "moment_on_the_guest_μB": 0.99, "highest_filled_orbital": {"eV": -0.25, "percent_on_the_guest": 80}, "lowest_empty_orbital": {"eV": 0.6, "percent_on_the_guest": 83}}, "0": {"no_atom_moved_in_this_functional": true, "nearest_atoms_Å": {"P": [2.18, 2.18, 2.23, 2.23]}, "guest_off_its_site_Å": 0.14, "largest_move_of_a_host_atom_Å": 0.29, "the_cell's_moment_μB": 2, "moment_on_the_guest_μB": 1.67, "highest_filled_orbital": {"eV": 0.15, "percent_on_the_guest": 82}, "lowest_empty_orbital": {"eV": 1.91, "percent_on_the_guest": 46}}}}, "HSE06": {"moments_and_shares": "Hirshfeld's and Voronoi's, in our DFT code", "nearest_atoms_of_the_replaced_atom_Å": {"P": [1.96, 1.96, 1.97, 1.97]}, "by_charge": {"0": {"nearest_atoms_Å": {"P": [2.19, 2.19, 2.25, 2.25]}, "guest_off_its_site_Å": 0.13, "largest_move_of_a_host_atom_Å": 0.31, "the_cell's_moment_μB": 2, "moment_on_the_guest_μB": 1.76, "highest_filled_orbital": {"eV": -0.23, "percent_on_the_guest": 13}, "lowest_empty_orbital": {"eV": 2.49, "percent_on_the_guest": 31}}}}, "DD-RSH-CAM": {"moments_and_shares": "Hirshfeld's and Voronoi's, in our DFT code", "nearest_atoms_of_the_replaced_atom_Å": {"P": [1.96, 1.96, 1.97, 1.97]}, "by_charge": {"0": {"nearest_atoms_Å": {"P": [2.19, 2.19, 2.24, 2.24]}, "guest_off_its_site_Å": 0.14, "largest_move_of_a_host_atom_Å": 0.3, "the_cell's_moment_μB": 2, "moment_on_the_guest_μB": 1.83, "highest_filled_orbital": {"eV": -0.2, "percent_on_the_guest": 13}, "lowest_empty_orbital": {"eV": 2.53, "percent_on_the_guest": 6}}}}}, "structure": {"host": {"relaxed_in": "r²SCAN", "relaxed_by": "our DFT code", "cell": {"a": 4.536}, "sites": [["B", "4a", 0, 0, 0], ["P", "4c", 0.25, 0.25, 0.25]], "starting_structure": "a measured one from the Crystallography Open Database"}, "defect_in_r²SCAN": {"supercell_vectors_Å": [[-6.804, 0.0, 6.804], [0.0, 6.804, 6.804], [-6.804, 6.804, 0.0]], "the_16_nearest_atoms_from_the_guest_by_charge_Å": {"+1": [["P", -1.61, -1.04, 1.02], ["P", 1.07, 1.6, 1.01], ["P", 1.02, -0.98, -1.67], ["P", -1.32, 1.36, -1.43], ["B", -0.23, -2.02, 2.02], ["B", 2.05, -2.0, -0.29], ["B", 2.09, 0.28, 2.04], ["B", -2.55, 0.3, 2.03], ["B", -2.54, -2.05, -0.32], ["B", -0.24, 2.58, 2.02], ["B", 2.07, 2.57, -0.32], ["B", -0.24, -2.04, -2.61], ["B", 2.08, 0.3, -2.6], ["P", 0.89, -3.13, 0.83], ["P", 0.9, -0.85, 3.12], ["P", 3.18, -0.85, 0.84]], "0": [["P", 1.31, 1.3, 1.15], ["P", -1.31, -1.3, 1.15], ["P", -1.23, 1.23, -1.39], ["P", 1.23, -1.23, -1.39], ["B", -0.01, 2.31, 2.16], ["B", -2.3, 0.02, 2.16], ["B", 0.01, -2.31, 2.16], ["B", 2.31, -0.01, 2.16], ["B", -2.29, 2.29, -0.15], ["B", 2.29, -2.29, -0.15], ["B", -2.3, -2.3, -0.16], ["B", 2.3, 2.3, -0.16], ["B", 0.0, -2.28, -2.43], ["B", 0.0, 2.28, -2.43], ["B", -2.28, -0.01, -2.43], ["B", 2.28, 0.01, -2.43]]}}}, "notes": {"on all the methods": ["Charges from +2 to −4 were calculated, in a supercell of 54 atoms whose images lie 9.6 Å apart. There, at one mean-value k-point, away from Γ, VASP relaxed 89 defect structures with PBEsol, and then, with r²SCAN, the best at each charge that the defect held. A relaxation stops, often at its first step in the second functional, once it is predicted to gain under 4 meV more in the first or 8 meV in the second (16 after its first step), and that gain is counted. One that runs out of steps may have up to 50 meV left. The size correction (after Kumagai and Oba) uses a static permittivity of 8.8. Of the structures in PBEsol, 36 began from random distortions, at charges of +2, +1 and 0. Where PBEsol left other forms near the best there, the lowest few were relaxed in r²SCAN too. Last, seven in PBEsol began from the best structure of a nearby charge. That stage, with its finds carried to nearby charges, lowered the first supercell's own state by 0.13 eV at +1. Since the first supercell's size can decide between close structures, one more of them, at a charge of +1, was relaxed in r²SCAN in a larger one too. No clearly lower state came of that. After all that, one more structure was supplied, since other runs of ours suggested a lower state or a further stable charge. At −1 there was one from an earlier pass of this study's search in PBEsol, at the same charge or the next. That one was relaxed in r²SCAN in the first supercell and, if it was sound there, in the larger one, which decides. That lowered r²SCAN's own state by 0.33 eV at −1. No such find was supplied at other charges, whose changes in the larger supercell stay as they were.", "Only the nearest neighbours are listed, so longer bonds may be left out.", "Every value leaves out spin–orbit coupling, which in r²SCAN hardly changes the host's gap.", "The host was relaxed with its symmetry kept. On a coarser k-mesh that both codes took, VASP's gap with the supercell's PAW files differs from our DFT code's in HSE06 by −0.009 eV (−0.5%), and in DD-RSH-CAM by +0.012 eV (+0.6%).", "DD-RSH-CAM's share of exact exchange comes from the electronic permittivity in r²SCAN, and wasn't made self-consistent. Fitted to the screening in the random-phase approximation on r²SCAN's bands, its inverse range is 1.42 Å⁻¹.", "The search can still miss a lower structure. In 91 settled defects of a random sample, twelve further random starting structures at each charge that they held lowered the least energy at some Fermi level by over 0.1 eV in 11, in r²SCAN's first supercell. The median of those falls was 0.4 eV (17% of the gap), and the largest 1.9 eV. Counting unstable charges too, 27 of 424 states fell by over 0.1 eV. This record's values include no such further random structures.", "At a charge of +1, the search's last stage replaced its earlier state, for a gain of under 0.5 eV. That earlier state could still be the lower in a larger supercell or a hybrid.", "To scale any error here, 0.1 eV is 5.1% of this crystal's gap in HSE06. The tests and other runs of ours that the methods' notes cite mostly used earlier builds of the programs."], "on r²SCAN": ["Aligned by the mean electrostatic potential, HSE06's valence-band top lies 0.38 eV below r²SCAN's, and its conduction-band bottom 0.14 eV above r²SCAN's, whose gap is 1.44 eV with the supercell's settings. Unless it is said below, a deep level stays put while those edges move, so its depth changes by that edge's shift.", "With r²SCAN, VASP also relaxed the states that are stable or nearly so in a larger supercell, of 128 atoms whose images lie 12.8 Å apart, and corrected them likewise. That changed their energies by +0.24 eV at +2, −0.01 eV at +1, −0.22 eV at 0 and −0.28 eV at −1. In that cell they and the perfect crystal were last relaxed with four k-points in place of one, which by itself changed their energies by up to 0.11 eV. The results include those changes, while the structures are the first cell's. Any other charge takes the change of the nearest one that was repeated. Counting from the valence-band top, the first cell alone gave (+1/0) at 0.29 eV. A still larger cell might move (+1/0) and the formation energy by up to as much again, either way.", "No negative state was found to be stable in the gap (though the crossing (0/−1) lies only 0.20 eV inside the conduction band).", "At a charge of +1, with one unpaired electron and 82% of the atoms' spin on one V, it has 4 P at 2.17 to 2.38 Å, where B had 4 P at 1.96 Å, and lies 0.4 Å off the site. At a charge of 0, with two unpaired electrons and 83% of the atoms' spin on one V, it has 4 P at 2.18 to 2.23 Å, where B had 4 P at 1.96 Å.", "Where V has a partly filled d or f shell, its levels are less sure, since r²SCAN misplaces such a shell.", "With the Fermi level at the valence-band top, the formation energy is 12.00 eV at a charge of −3 and 15.75 eV at −4. By these runs those charges are never stable, and in a larger cell the defect may not keep them.", "At a charge of +2, where it isn't stable, the last carriers may be the band's own, which only so small a cell holds near the defect. The level (+1/0) lies inside r²SCAN's own valence band, and would leave the gap if it moved with that edge to HSE06's. The level (+1/0) lies so near the valence-band top that the charge +1 may not be stable.", "The chemical potentials rest on energies at 0 K in r²SCAN, by our DFT code, of the elements, the host and any competing phases, each relaxed within its symmetry and searched for lower magnetic states in small cells. Those phases were picked from lists of known and predicted crystals by earlier calculations and learned potentials' estimates, so one may have been missed. Unmeasured cells that seem to be only the host with a little of the guest weren't counted.", "The formation energy depends only on the difference between the two chemical potentials, and other pairs may give the same."], "on HSE06": ["Our DFT code then relaxed the perfect cell and eight of the defect's structures in HSE06, on the same lattice. The perfect cell's atoms hardly moved. The valence-band top is the perfect cell's highest level, moved by HSE06's step from its k-point to the true top, and the gap of 2.0 eV is HSE06's by our DFT code.", "At each structure's end our DFT code searched for a lower electronic state, with the net spin free. The atoms were held in that search, so it can miss a state that is lower only once they have moved. For the states that count it found none more than 0.03 eV lower.", "Last, this hybrid relaxed the defect straight from each supplied structure. At −1 that gave the state that counts, whose gain on relaxing is from there.", "With r²SCAN, VASP also relaxed the states that are stable or nearly so in a larger supercell, of 128 atoms whose images lie 12.8 Å apart, and corrected them likewise. That changed their energies by +0.24 eV at +2, −0.01 eV at +1, −0.22 eV at 0 and −0.28 eV at −1. In that cell they and the perfect crystal were last relaxed with four k-points in place of one, which by itself changed their energies by up to 0.11 eV. HSE06 wasn't run in that cell, and its energies at those charges are given the same changes. A still larger cell might move a level by up to as much again, either way. Any other charge takes the change of the nearest one that was repeated.", "The defect is neutral at every Fermi level, with no level found in the gap. No positive state was found to be stable in the gap (though the crossing (+1/0) lies only 0.11 eV inside the valence band). No negative state was found to be stable in the gap (though the crossing (0/−1) lies only 0.07 eV inside the conduction band).", "Counting from the valence-band top, the study from r²SCAN's energies, in the same gap, has (+1/0) at 0.09 eV.", "At a charge of 0, with two unpaired electrons and 86% of the atoms' spin on one V, it has 4 P at 2.19 to 2.25 Å, where B had 4 P at 1.96 Å.", "At a charge of +2 it can rearrange, but the best such structure that was found misses being stable by 0.67 eV where it comes nearest: it has 4 P at 2.17 to 2.60 Å and 2 B at 2.58 Å, where B had 4 P at 1.96 Å, and lies 0.8 Å off the site.", "The defect's own relaxation in HSE06 gained 0.01 eV at +2, 0.01 eV at +1, 0.01 eV at 0, 0.01 eV at −1, 0.01 eV at −2, 0.02 eV at −3 and 0.01 eV at −4.", "Where V has a partly filled d or f shell, its levels are less sure, since its starting structures and spins come mostly from semilocal functionals, and a hybrid too can misplace such a shell."], "on DD-RSH-CAM": ["Our DFT code then relaxed the perfect cell and eight of the defect's structures in DD-RSH-CAM, on the same lattice. The perfect cell's atoms hardly moved. The valence-band top is the perfect cell's highest level, moved by DD-RSH-CAM's step from its k-point to the true top, and the gap of 2.0 eV is DD-RSH-CAM's by our DFT code. DD-RSH-CAM's share of exact exchange falls from 100% at short range to 11% at long range, which is the inverse of the crystal's electronic permittivity, and is half way between at 0.3 Å.", "At each structure's end our DFT code searched for a lower electronic state, with the net spin free. The atoms were held in that search, so it can miss a state that is lower only once they have moved. For the states that count it found none more than 0.03 eV lower.", "Last, this hybrid relaxed the defect straight from each supplied structure. At −1 that gave the state that counts, whose gain on relaxing is from there.", "With r²SCAN, VASP also relaxed the states that are stable or nearly so in a larger supercell, of 128 atoms whose images lie 12.8 Å apart, and corrected them likewise. That changed their energies by +0.24 eV at +2, −0.01 eV at +1, −0.22 eV at 0 and −0.28 eV at −1. In that cell they and the perfect crystal were last relaxed with four k-points in place of one, which by itself changed their energies by up to 0.11 eV. DD-RSH-CAM wasn't run in that cell, and its energies at those charges are given the same changes. A still larger cell might move a level by up to as much again, either way. Any other charge takes the change of the nearest one that was repeated.", "The defect is neutral at every Fermi level, with no level found in the gap. No positive state was found to be stable in the gap (though the crossing (+1/0) lies only 0.21 eV inside the valence band). No negative state was found to be stable in the gap (though the crossing (0/−1) lies only 0.01 eV inside the conduction band).", "Counting from the valence-band top, the study from r²SCAN's energies, in HSE06's gap of 2.0 eV, has (+1/0) at 0.09 eV. That puts (+1/0) 1.88 eV below HSE06's conduction-band bottom.", "At a charge of 0, with two unpaired electrons and 89% of the atoms' spin on one V, it has 4 P at 2.19 to 2.24 Å, where B had 4 P at 1.96 Å.", "The defect's own relaxation in DD-RSH-CAM gained 0.01 eV at +2, 0.01 eV at +1, 0.01 eV at 0, 0.07 eV at −1, 0.02 eV at −2, 0.02 eV at −3 and 0.02 eV at −4.", "Where V has a partly filled d or f shell, its levels are less sure, since its starting structures and spins come mostly from semilocal functionals, and a hybrid too can misplace such a shell."]}, "run_times": ["HSE06 single point, with a search for lower states, in our DFT code (54 atoms): 62 s on 8 vCPUs (Intel Xeon).", "HSE06 relaxation, with a search for lower states, in our DFT code, 9 runs (54 atoms): 27 to 344 s each on 8 vCPUs (AMD EPYC, Intel Xeon).", "HSE06 band edges of the host in our DFT code (2 atoms): 5 s on 16 vCPUs (AMD EPYC).", "DD-RSH-CAM single point, with a search for lower states, in our DFT code (54 atoms): 61 s on 8 vCPUs (AMD EPYC).", "DD-RSH-CAM relaxation, with a search for lower states, in our DFT code, 9 runs (54 atoms): 44 to 462 s each on 8 vCPUs (AMD EPYC, Intel Xeon).", "DD-RSH-CAM band edges of the host in our DFT code (2 atoms): 6 s on 16 vCPUs (AMD EPYC).", "HSE06 single point of a reference in our DFT code, 2 runs (1 to 12 atoms): 14 to 17 s each on 8 vCPUs (AMD EPYC).", "r²SCAN single point, with a search for lower states, in our DFT code, 3 runs (54 atoms): 25 to 94 s each on 8 vCPUs (AMD EPYC, Intel Xeon).", "r²SCAN single point of a reference in our DFT code, 2 runs (1 to 12 atoms): 3 s each on 8 vCPUs (AMD EPYC)."]}